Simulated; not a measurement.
{"material": "amorphous HfO₂ on SiGe₃", "family": "amorphous insulators on silicon, germanium and other cubic channels", "design": {"channel": "SiGe3", "host": "Hf", "guest": null, "share": 0.4, "nitrogen": 0}, "what": "one periodic stack of amorphous HfO₂ and SiGe₃(001), with two interfaces", "formula": "Hf39Ge64O94Si24", "method": "A stack is periodic, with two abrupt interfaces on SiGe₃(001), and has no native oxide, interlayer, hydrogen or fixed charge. The insulator has just enough extra anions to take the electrons of the faces' cut bonds. The channel is an unstrained, ordered cell of eight atoms, and not a random alloy. The insulator was melted and quenched between the faces by the learned potential PET-MAD, with every mass set to 25 u, under restraints that keep the channel whole, its back bonds free of anions, the anions apart and the film unpolarised. Then r²SCAN relaxed it for up to about eight steps at one k-point, with the channel's inner planes held, and lined up the two sides by the potentials at their atoms. The insulator's edges are medians over 6 cells of the glass alone, which PET-MAD quenched and r²SCAN relaxed. They are from PBE0 with 1/ε∞ of exact exchange, in one snapshot of PET-MAD's zero-point and 300 K vibrations. The channel's edges are HSE06's at r²SCAN's lattice, with the valence edge raised as spin–orbit coupling raises r²SCAN's. The code is our DFT code, but for the channel's lattice and spin–orbit shift and the glass's ε∞, which are VASP's.", "check_against_measurements": {"summary": "This method failed its check, against internal photoemission from one group on 12 channels and photoemission from seven groups on silicon. Between channels, a change in the insulator's conduction edge over the channel's valence edge was 0.68 eV off (root mean square), where 0.5 was allowed and predicting no change gives 0.70. A change of insulator was 0.69 eV off for electrons, against 0.64, and 0.87 for holes, against 0.92. Without silica, both were about twice as far off as predicting no change. Against internal photoemission, the conduction edges of insulators other than silica lay 0.5 eV too low on silicon, on average, and 0.5 eV too high on germanium. Barriers for holes were 0.7 eV too high on average, and Al₂O₃'s and HfO₂'s on silicon 0.9 to 2.3 eV too high. Nine of the alloy channels weren't compared, SiGe among them. The channel's gap, which the barrier for electrons subtracts, is unchecked, as are the density, the permittivity and the bonds.", "properties": {}}, "caveats": ["The potential feels no long-range field, and it sets where the ions near the interface end up, and so the interface's dipole. Melting eight pairs again in r²SCAN moved their mean barriers by up to 0.7 eV, and the standard errors leave that out.", "A stack has a gap if r²SCAN gives it over 0.3 eV at its one k-point. The others are averaged in, and the mean is unsound if they are the majority.", "By our own rule, a cell is partly crystallised if its cations' strongest Bragg peak is over half a perfect crystal's. Glassy ones have 0.15 to 0.4 of it, and some lie between.", "The hybrid's gaps of these glasses can miss those of real films by about 2 eV either way. Silica's is 9.9 eV against a measured 8.9 (Afanas'ev and Stesmans, 2000)."], "this_stack": {"electron_barrier_ev": 2.369, "hole_barrier_ev": 3.046, "r2scan_gap_at_one_k_point_ev": 1.178}, "mean_of_all_stacks": {"electron_barrier_ev": 2.486, "hole_barrier_ev": 2.929, "percent_with_a_gap": 100.0}, "partly_crystallised": false, "strongest_bragg_peak_of_the_cations": 0.219, "mean_atom_of_the_channel_faces": {"bonds_to_insulator_anions": 2.062, "bonds_to_insulator_cations": 0.0, "bonds_along_the_face": 0.0, "share_with_under_four_bonds": 0.0}, "largest_force_left_ev_angstrom": 0.225, "quench_ps": 13.8, "structure_from_learned_potential": {"lattice_angstrom": [[11.229, 0.0, 0.0], [0.0, 11.229, 0.0], [0.0, 0.0, 30.962]], "sites_fractional": [["Ge", 0.9996, 0.977, 0.4568], ["Ge", 0.2785, 0.2824, 0.4515], ["Ge", 0.978, 0.4912, 0.4515], ["Ge", 0.278, 0.761, 0.4625], ["Ge", 0.4982, 0.9765, 0.4612], ["Ge", 0.7791, 0.2722, 0.4505], ["Ge", 0.4889, 0.4881, 0.4476], ["Ge", 0.7795, 0.7682, 0.4519], ["Ge", 0.3806, 0.1199, 0.4129], ["Ge", 0.3688, 0.627, 0.4075], ["Ge", 0.8843, 0.1188, 0.4097], ["Ge", 0.8716, 0.6226, 0.4035], ["Si", 0.13, 0.3857, 0.4087], ["Si", 0.142, 0.8734, 0.4121], ["Si", 0.6341, 0.3777, 0.4064], ["Si", 0.6344, 0.8826, 0.4101], ["Si", 0.2534, 0.0002, 0.3655], ["Si", 0.2482, 0.5032, 0.3625], ["Si", 0.7531, 0.0028, 0.3641], ["Si", 0.7474, 0.5001, 0.3609], ["Ge", 0.0069, 0.252, 0.3649], ["Ge", 0.009, 0.7542, 0.3648], ["Ge", 0.5043, 0.2482, 0.365], ["Ge", 0.5049, 0.754, 0.3654], ["Ge", 0.1264, 0.1236, 0.3173], ["Ge", 0.3736, 0.3764, 0.3173], ["Ge", 0.1264, 0.6236, 0.3173], ["Ge", 0.3736, 0.8764, 0.3173], ["Ge", 0.6264, 0.1236, 0.3173], ["Ge", 0.8736, 0.3764, 0.3173], ["Ge", 0.6264, 0.6236, 0.3173], ["Ge", 0.8736, 0.8764, 0.3173], ["Ge", 0.0014, 0.9986, 0.271], ["Ge", 0.2486, 0.2514, 0.271], ["Ge", 0.0014, 0.4986, 0.271], ["Ge", 0.2486, 0.7514, 0.271], ["Ge", 0.5014, 0.9986, 0.271], ["Ge", 0.7486, 0.2514, 0.271], ["Ge", 0.5014, 0.4986, 0.271], ["Ge", 0.7486, 0.7514, 0.271], ["Ge", 0.3736, 0.1236, 0.2257], ["Ge", 0.3736, 0.6236, 0.2257], ["Ge", 0.8736, 0.1236, 0.2257], ["Ge", 0.8736, 0.6236, 0.2257], ["Si", 0.1264, 0.3764, 0.2257], ["Si", 0.1264, 0.8764, 0.2257], ["Si", 0.6264, 0.3764, 0.2257], ["Si", 0.6264, 0.8764, 0.2257], ["Si", 0.2486, 0.9986, 0.1813], ["Si", 0.2486, 0.4986, 0.1813], ["Si", 0.7486, 0.9986, 0.1813], ["Si", 0.7486, 0.4986, 0.1813], ["Ge", 0.0014, 0.2514, 0.1813], ["Ge", 0.0014, 0.7514, 0.1813], ["Ge", 0.5014, 0.2514, 0.1813], ["Ge", 0.5014, 0.7514, 0.1813], ["Ge", 0.1264, 0.1236, 0.136], ["Ge", 0.3736, 0.3764, 0.136], ["Ge", 0.1264, 0.6236, 0.136], ["Ge", 0.3736, 0.8764, 0.136], ["Ge", 0.6264, 0.1236, 0.136], ["Ge", 0.8736, 0.3764, 0.136], ["Ge", 0.6264, 0.6236, 0.136], ["Ge", 0.8736, 0.8764, 0.136], ["Ge", 0.0031, 0.9922, 0.0857], ["Ge", 0.2448, 0.2564, 0.0922], ["Ge", 0.0002, 0.4949, 0.0892], ["Ge", 0.2495, 0.7558, 0.0878], ["Ge", 0.5036, 0.9972, 0.0888], ["Ge", 0.7515, 0.2465, 0.0865], ["Ge", 0.5034, 0.4985, 0.0913], ["Ge", 0.7569, 0.7521, 0.0842], ["Ge", 0.3617, 0.12, 0.0499], ["Ge", 0.391, 0.6364, 0.0469], ["Ge", 0.8834, 0.1228, 0.0386], ["Ge", 0.8797, 0.6057, 0.0365], ["Si", 0.1468, 0.3954, 0.0465], ["Si", 0.1344, 0.8727, 0.0367], ["Si", 0.6161, 0.372, 0.0448], ["Si", 0.6437, 0.9006, 0.0403], ["Si", 0.2317, 0.0336, 0.9981], ["Si", 0.3073, 0.5098, 0.9955], ["Si", 0.7496, 0.031, 0.9857], ["Si", 0.7156, 0.5006, 0.9969], ["Ge", 0.0364, 0.2507, 0.0039], ["Ge", 0.0502, 0.6978, 0.991], ["Ge", 0.4566, 0.2658, 0.0039], ["Ge", 0.5398, 0.7473, 0.001], ["O", 0.0311, 0.3082, 0.8455], ["O", 0.6285, 0.8205, 0.5834], ["O", 0.3025, 0.9651, 0.8698], ["O", 0.7636, 0.9789, 0.6664], ["Hf", 0.5769, 0.6888, 0.5369], ["O", 0.412, 0.8464, 0.4756], ["Hf", 0.0607, 0.0578, 0.7087], ["O", 0.9338, 0.7796, 0.8377], ["O", 0.3583, 0.6732, 0.7203], ["O", 0.0716, 0.8952, 0.7381], ["Hf", 0.6578, 0.856, 0.9052], ["O", 0.1771, 0.8693, 0.8086], ["O", 0.4159, 0.745, 0.5597], ["O", 0.3567, 0.92, 0.6237], ["O", 0.4014, 0.05, 0.7978], ["O", 0.981, 0.3206, 0.9571], ["O", 0.0283, 0.9968, 0.65], ["O", 0.9333, 0.0756, 0.7528], ["O", 0.3978, 0.2195, 0.7219], ["Hf", 0.946, 0.3815, 0.8995], ["O", 0.3127, 0.9113, 0.719], ["O", 0.6052, 0.1257, 0.7095], ["O", 0.6697, 0.2723, 0.5848], ["O", 0.7317, 0.3835, 0.7306], ["O", 0.4058, 0.5392, 0.9523], ["Hf", 0.2235, 0.7769, 0.7535], ["O", 0.3167, 0.4398, 0.8623], ["O", 0.538, 0.9748, 0.8862], ["Hf", 0.2427, 0.0861, 0.8218], ["O", 0.528, 0.5056, 0.7148], ["Hf", 0.6748, 0.144, 0.6493], ["O", 0.4306, 0.7911, 0.7967], ["Hf", 0.4515, 0.0391, 0.7358], ["O", 0.0019, 0.7239, 0.9388], ["O", 0.8294, 0.2209, 0.6638], ["Hf", 0.3929, 0.5396, 0.6681], ["O", 0.0039, 0.5913, 0.494], ["O", 0.7181, 0.1977, 0.4945], ["O", 0.4218, 0.6571, 0.8787], ["O", 0.531, 0.9076, 0.694], ["O", 0.5588, 0.2255, 0.7915], ["Hf", 0.7008, 0.9051, 0.7201], ["O", 0.1952, 0.5825, 0.9705], ["O", 0.3204, 0.191, 0.8702], ["O", 0.2179, 0.2386, 0.5007], ["O", 0.804, 0.2847, 0.8841], ["O", 0.0495, 0.564, 0.8197], ["Hf", 0.9294, 0.7029, 0.5364], ["O", 0.8556, 0.5883, 0.5771], ["Hf", 0.6777, 0.7067, 0.6317], ["Hf", 0.1816, 0.1134, 0.5406], ["Hf", 0.1678, 0.3588, 0.6249], ["O", 0.1921, 0.1121, 0.751], ["O", 0.2696, 0.4017, 0.6784], ["Hf", 0.7228, 0.5644, 0.7258], ["O", 0.5611, 0.065, 0.5997], ["O", 0.5541, 0.1898, 0.8718], ["Hf", 0.9259, 0.1974, 0.8051], ["O", 0.8607, 0.7587, 0.6387], ["Hf", 0.8935, 0.9335, 0.6175], ["O", 0.6267, 0.6503, 0.7795], ["O", 0.1916, 0.7103, 0.8832], ["Hf", 0.1652, 0.4223, 0.8277], ["O", 0.843, 0.6083, 0.7751], ["Hf", 0.2732, 0.5668, 0.9065], ["Hf", 0.407, 0.0806, 0.9092], ["O", 0.0681, 0.666, 0.5897], ["O", 0.3945, 0.377, 0.4699], ["O", 0.7041, 0.434, 0.9499], ["Hf", 0.011, 0.55, 0.7569], ["O", 0.5304, 0.7757, 0.9435], ["Hf", 0.7583, 0.7358, 0.815], ["O", 0.5128, 0.6849, 0.6535], ["Hf", 0.6551, 0.2786, 0.9173], ["Hf", 0.6747, 0.122, 0.5497], ["Hf", 0.3925, 0.8133, 0.6704], ["Hf", 0.6244, 0.4198, 0.6162], ["Hf", 0.4462, 0.318, 0.838], ["O", 0.9437, 0.3274, 0.7606], ["O", 0.5617, 0.0001, 0.5145], ["O", 0.9094, 0.5266, 0.7005], ["O", 0.0846, 0.2453, 0.6926], ["O", 0.8831, 0.3767, 0.4723], ["O", 0.8021, 0.0642, 0.5864], ["O", 0.2218, 0.7063, 0.5114], ["O", 0.7496, 0.7164, 0.5063], ["O", 0.9444, 0.8604, 0.5627], ["O", 0.7763, 0.1221, 0.8192], ["O", 0.5948, 0.3065, 0.6652], ["Hf", 0.9141, 0.3383, 0.6963], ["O", 0.5369, 0.5715, 0.492], ["O", 0.3308, 0.3652, 0.9947], ["O", 0.0466, 0.067, 0.8252], ["O", 0.6331, 0.6175, 0.9817], ["O", 0.7076, 0.8947, 0.8439], ["O", 0.7666, 0.9262, 0.9493], ["O", 0.1615, 0.2074, 0.5943], ["O", 0.6775, 0.6865, 0.8793], ["O", 0.0054, 0.4201, 0.6379], ["O", 0.6259, 0.5833, 0.582], ["O", 0.1008, 0.672, 0.7287], ["Hf", 0.5585, 0.5814, 0.9137], ["O", 0.4615, 0.4348, 0.7882], ["Hf", 0.4465, 0.6146, 0.7744], ["O", 0.1327, 0.1313, 0.9832], ["Hf", 0.5629, 0.3143, 0.7333], ["O", 0.2898, 0.6708, 0.6382], ["O", 0.5534, 0.4205, 0.8834], ["O", 0.2753, 0.6416, 0.8002], ["O", 0.1107, 0.4879, 0.8927], ["O", 0.2268, 0.4772, 0.5835], ["Hf", 0.321, 0.7946, 0.8461], ["Hf", 0.2332, 0.2849, 0.7341], ["Hf", 0.2445, 0.6495, 0.5743], ["O", 0.7318, 0.5343, 0.653], ["O", 0.2676, 0.2751, 0.8015], ["O", 0.4806, 0.2202, 0.9491], ["O", 0.8821, 0.541, 0.8899], ["O", 0.9082, 0.8494, 0.4724], ["O", 0.5986, 0.9717, 0.7695], ["O", 0.1547, 0.434, 0.7603], ["Hf", 0.9872, 0.9167, 0.7937], ["O", 0.7025, 0.148, 0.9605], ["O", 0.8205, 0.8572, 0.7691], ["Hf", 0.9429, 0.5956, 0.6305], ["O", 0.3224, 0.0045, 0.959], ["Hf", 0.0106, 0.6566, 0.8783], ["O", 0.0564, 0.0347, 0.5051], ["Hf", 0.6147, 0.0606, 0.8253], ["Hf", 0.4547, 0.9318, 0.5724], ["O", 0.4555, 0.4545, 0.6186], ["O", 0.7043, 0.7351, 0.6999], ["O", 0.3228, 0.0162, 0.5422]]}, "structure_after_r2scan": {"lattice_angstrom": [[11.229, 0.0, 0.0], [0.0, 11.229, 0.0], [0.0, 0.0, 30.962]], "sites_fractional": [["Ge", 0.9919, 0.9742, 0.4559], ["Ge", 0.2756, 0.2832, 0.4492], ["Ge", 0.9763, 0.4918, 0.4519], ["Ge", 0.2745, 0.7676, 0.4587], ["Ge", 0.4927, 0.9793, 0.4596], ["Ge", 0.7763, 0.2749, 0.4505], ["Ge", 0.4849, 0.4857, 0.4491], ["Ge", 0.7724, 0.7674, 0.4506], ["Ge", 0.377, 0.1211, 0.4118], ["Ge", 0.3681, 0.6249, 0.4079], ["Ge", 0.8788, 0.1194, 0.4102], ["Ge", 0.869, 0.6215, 0.4038], ["Si", 0.1284, 0.3887, 0.4085], ["Si", 0.1373, 0.8773, 0.4109], ["Si", 0.6322, 0.3804, 0.4073], ["Si", 0.6313, 0.8849, 0.4097], ["Si", 0.2519, 0.0007, 0.3641], ["Si", 0.248, 0.5033, 0.3618], ["Si", 0.7521, 0.0027, 0.3632], ["Si", 0.7463, 0.4994, 0.3605], ["Ge", 0.006, 0.2519, 0.365], ["Ge", 0.0068, 0.7534, 0.3643], ["Ge", 0.5046, 0.2492, 0.3647], ["Ge", 0.5037, 0.7532, 0.365], ["Ge", 0.1264, 0.1236, 0.3173], ["Ge", 0.3736, 0.3764, 0.3173], ["Ge", 0.1264, 0.6236, 0.3173], ["Ge", 0.3736, 0.8764, 0.3173], ["Ge", 0.6264, 0.1236, 0.3173], ["Ge", 0.8736, 0.3764, 0.3173], ["Ge", 0.6264, 0.6236, 0.3173], ["Ge", 0.8736, 0.8764, 0.3173], ["Ge", 0.0014, 0.9986, 0.271], ["Ge", 0.2486, 0.2514, 0.271], ["Ge", 0.0014, 0.4986, 0.271], ["Ge", 0.2486, 0.7514, 0.271], ["Ge", 0.5014, 0.9986, 0.271], ["Ge", 0.7486, 0.2514, 0.271], ["Ge", 0.5014, 0.4986, 0.271], ["Ge", 0.7486, 0.7514, 0.271], ["Ge", 0.3736, 0.1236, 0.2257], ["Ge", 0.3736, 0.6236, 0.2257], ["Ge", 0.8736, 0.1236, 0.2257], ["Ge", 0.8736, 0.6236, 0.2257], ["Si", 0.1264, 0.3764, 0.2257], ["Si", 0.1264, 0.8764, 0.2257], ["Si", 0.6264, 0.3764, 0.2257], ["Si", 0.6264, 0.8764, 0.2257], ["Si", 0.2486, 0.9986, 0.1813], ["Si", 0.2486, 0.4986, 0.1813], ["Si", 0.7486, 0.9986, 0.1813], ["Si", 0.7486, 0.4986, 0.1813], ["Ge", 0.0014, 0.2514, 0.1813], ["Ge", 0.0014, 0.7514, 0.1813], ["Ge", 0.5014, 0.2514, 0.1813], ["Ge", 0.5014, 0.7514, 0.1813], ["Ge", 0.1264, 0.1236, 0.136], ["Ge", 0.3736, 0.3764, 0.136], ["Ge", 0.1264, 0.6236, 0.136], ["Ge", 0.3736, 0.8764, 0.136], ["Ge", 0.6264, 0.1236, 0.136], ["Ge", 0.8736, 0.3764, 0.136], ["Ge", 0.6264, 0.6236, 0.136], ["Ge", 0.8736, 0.8764, 0.136], ["Ge", 0.001, 0.9927, 0.0854], ["Ge", 0.2445, 0.2558, 0.0917], ["Ge", 0.9985, 0.4949, 0.0894], ["Ge", 0.2481, 0.7548, 0.0883], ["Ge", 0.5029, 0.9961, 0.0896], ["Ge", 0.7496, 0.2463, 0.0869], ["Ge", 0.5004, 0.4992, 0.0917], ["Ge", 0.7567, 0.7509, 0.0855], ["Ge", 0.3607, 0.1164, 0.0497], ["Ge", 0.3834, 0.6318, 0.0464], ["Ge", 0.8805, 0.1248, 0.0378], ["Ge", 0.8706, 0.6023, 0.0377], ["Si", 0.141, 0.3931, 0.0456], ["Si", 0.1276, 0.8655, 0.0363], ["Si", 0.6091, 0.3686, 0.0455], ["Si", 0.6411, 0.8949, 0.0416], ["Si", 0.2278, 0.0257, 0.9999], ["Si", 0.2852, 0.5056, 0.9982], ["Si", 0.7386, 0.0304, 0.9894], ["Si", 0.7087, 0.4958, 0.9987], ["Ge", 0.0352, 0.2481, 0.0012], ["Ge", 0.0337, 0.6896, 0.9905], ["Ge", 0.4486, 0.2639, 0.0027], ["Ge", 0.5366, 0.7398, 0.0032], ["O", 0.0242, 0.2968, 0.8362], ["O", 0.6143, 0.8274, 0.5836], ["O", 0.2675, 0.9731, 0.8689], ["O", 0.7253, 0.9828, 0.664], ["Hf", 0.5678, 0.69, 0.5373], ["O", 0.4111, 0.8463, 0.4734], ["Hf", 0.0571, 0.0472, 0.7045], ["O", 0.8914, 0.7622, 0.8407], ["O", 0.3149, 0.6837, 0.7202], ["O", 0.0317, 0.9063, 0.7446], ["Hf", 0.645, 0.8665, 0.9072], ["O", 0.1203, 0.8253, 0.8133], ["O", 0.4047, 0.7504, 0.5583], ["O", 0.344, 0.9347, 0.6208], ["O", 0.3053, 0.0363, 0.7858], ["O", 0.9952, 0.3033, 0.9499], ["O", 0.9993, 0.9943, 0.6481], ["O", 0.9074, 0.103, 0.7307], ["O", 0.3693, 0.2255, 0.721], ["Hf", 0.9373, 0.3538, 0.8934], ["O", 0.2293, 0.9231, 0.7072], ["O", 0.599, 0.1269, 0.7125], ["O", 0.6359, 0.2832, 0.5865], ["O", 0.6839, 0.4103, 0.7436], ["O", 0.3804, 0.5489, 0.9529], ["Hf", 0.1838, 0.7925, 0.7517], ["O", 0.3044, 0.4332, 0.8687], ["O", 0.521, 0.9789, 0.8886], ["Hf", 0.1985, 0.1215, 0.8225], ["O", 0.4802, 0.5182, 0.7174], ["Hf", 0.6522, 0.1552, 0.6488], ["O", 0.3482, 0.7882, 0.792], ["Hf", 0.4371, 0.0656, 0.7456], ["O", 0.9694, 0.7034, 0.9397], ["O", 0.7986, 0.255, 0.6568], ["Hf", 0.3608, 0.5628, 0.6671], ["O", 0.9927, 0.5894, 0.4957], ["O", 0.7117, 0.2116, 0.4963], ["O", 0.3892, 0.6718, 0.8803], ["O", 0.4817, 0.9257, 0.7049], ["O", 0.5123, 0.201, 0.7892], ["Hf", 0.6667, 0.9288, 0.7223], ["O", 0.1701, 0.5801, 0.9721], ["O", 0.3115, 0.1947, 0.8688], ["O", 0.2068, 0.2367, 0.4968], ["O", 0.7904, 0.2565, 0.8896], ["O", 0.0124, 0.5554, 0.817], ["Hf", 0.9153, 0.7081, 0.5351], ["O", 0.8432, 0.5954, 0.5781], ["Hf", 0.6514, 0.7177, 0.6353], ["Hf", 0.1734, 0.1136, 0.5373], ["Hf", 0.1711, 0.3698, 0.6169], ["O", 0.1166, 0.1629, 0.7592], ["O", 0.2458, 0.4187, 0.6753], ["Hf", 0.6718, 0.5802, 0.7281], ["O", 0.5422, 0.0738, 0.5993], ["O", 0.5528, 0.2007, 0.87], ["Hf", 0.9312, 0.2019, 0.7847], ["O", 0.8369, 0.7609, 0.6404], ["Hf", 0.8595, 0.9379, 0.6168], ["O", 0.58, 0.6676, 0.7816], ["O", 0.1569, 0.7085, 0.8868], ["Hf", 0.1598, 0.4409, 0.8234], ["O", 0.8049, 0.6243, 0.7711], ["Hf", 0.2476, 0.5668, 0.9076], ["Hf", 0.3858, 0.0773, 0.9088], ["O", 0.0552, 0.6847, 0.5857], ["O", 0.3935, 0.3706, 0.4707], ["O", 0.7248, 0.4113, 0.9572], ["Hf", 0.9694, 0.545, 0.7543], ["O", 0.5229, 0.7767, 0.9464], ["Hf", 0.7226, 0.747, 0.8141], ["O", 0.4816, 0.7085, 0.6556], ["Hf", 0.6448, 0.2799, 0.9222], ["Hf", 0.6555, 0.1375, 0.5496], ["Hf", 0.354, 0.8359, 0.6703], ["Hf", 0.5957, 0.4288, 0.6198], ["Hf", 0.4311, 0.3256, 0.8426], ["O", 0.9218, 0.3516, 0.7479], ["O", 0.5513, 0.0103, 0.5134], ["O", 0.9011, 0.5238, 0.6904], ["O", 0.0861, 0.2412, 0.6823], ["O", 0.886, 0.3731, 0.4719], ["O", 0.7792, 0.0807, 0.5883], ["O", 0.2088, 0.7211, 0.5075], ["O", 0.7354, 0.7185, 0.5052], ["O", 0.9077, 0.8657, 0.5625], ["O", 0.7745, 0.1491, 0.8058], ["O", 0.5648, 0.3137, 0.6693], ["Hf", 0.9275, 0.3393, 0.6819], ["O", 0.5255, 0.568, 0.495], ["O", 0.3277, 0.3652, 0.9924], ["O", 0.0162, 0.0561, 0.8231], ["O", 0.6208, 0.6047, 0.9796], ["O", 0.7113, 0.9185, 0.8492], ["O", 0.7563, 0.9302, 0.9513], ["O", 0.1638, 0.2148, 0.5897], ["O", 0.6475, 0.7019, 0.8765], ["O", 0.0081, 0.4293, 0.6281], ["O", 0.6101, 0.5901, 0.5851], ["O", 0.0659, 0.6756, 0.7326], ["Hf", 0.5266, 0.597, 0.9133], ["O", 0.4586, 0.4332, 0.7911], ["Hf", 0.4054, 0.6126, 0.7741], ["O", 0.1321, 0.1257, 0.9851], ["Hf", 0.5358, 0.3251, 0.7364], ["O", 0.2617, 0.6904, 0.6356], ["O", 0.5433, 0.4282, 0.8907], ["O", 0.2573, 0.5882, 0.8083], ["O", 0.0924, 0.4831, 0.8885], ["O", 0.2202, 0.4934, 0.5758], ["Hf", 0.2719, 0.8034, 0.8498], ["Hf", 0.2086, 0.3014, 0.7301], ["Hf", 0.2326, 0.6657, 0.5696], ["O", 0.6809, 0.5479, 0.6612], ["O", 0.2604, 0.2933, 0.8], ["O", 0.4653, 0.214, 0.9475], ["O", 0.8611, 0.5105, 0.8884], ["O", 0.9035, 0.8438, 0.4721], ["O", 0.5698, 0.9766, 0.7796], ["O", 0.1308, 0.4427, 0.7558], ["Hf", 0.9556, 0.9018, 0.8018], ["O", 0.6801, 0.1463, 0.9672], ["O", 0.7878, 0.8742, 0.7713], ["Hf", 0.9389, 0.6106, 0.6286], ["O", 0.3125, 0.9952, 0.959], ["Hf", 0.9775, 0.6365, 0.8783], ["O", 0.0454, 0.0299, 0.505], ["Hf", 0.6306, 0.0797, 0.8279], ["Hf", 0.4459, 0.938, 0.5703], ["O", 0.4289, 0.4672, 0.6203], ["O", 0.6691, 0.7593, 0.7025], ["O", 0.3131, 0.0157, 0.5379]]}, "definitions": "The barrier for holes is the channel's valence edge less the insulator's, and that for electrons is the insulator's conduction edge less the channel's. By our own rule, the glass's valence edge passes over one filled level for every 20 anions, which in oxides usually puts it 0.2 to 0.7 eV under the highest, and with nitrogen can put it further. Its conduction edge passes over up to as many empty levels that are spread over fewer than ten atoms.", "run_times": ["r²SCAN and HSE06 on the channel's crystal in our DFT code (8 atoms): 227 s on 16 vCPUs (AMD EPYC).", "melt, quench and vibrations of the glass with PET-MAD, 6 runs (99 atoms): 858 to 1,550 s each on 4 vCPUs (AMD EPYC, Intel Xeon).", "r²SCAN relaxation of the glass in our DFT code, 6 runs (99 atoms): 121 to 575 s each on 16 vCPUs (AMD EPYC, Intel Xeon).", "levels of the glass in our DFT code, once with HSE06 and twice with dielectric-dependent PBE0, 6 runs (99 atoms): 457 to 883 s each on 16 vCPUs (AMD EPYC, Intel Xeon).", "melt and quench of the insulator on the channel with PET-MAD, 10 runs (221 atoms): 556 to 1,309 s each on 16 vCPUs (AMD EPYC, Intel Xeon).", "r²SCAN relaxation of the stack in our DFT code, 10 runs (221 atoms): 280 to 416 s each on 16 vCPUs (AMD EPYC, Intel Xeon)."]}